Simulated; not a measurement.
{"step": "Si(CH3)2(N(CH3)2)* → N(CH3)2* + Si(CH3)2*", "face": "W(110)", "about": "Part of a network of reactions for the thermal atomic layer deposition of W on itself. The slab was cut from the crystal at rev-vdW-DF2's lattice (a = 3.172 Å), and is 6.7 Å thick, with its lowest 50% of atoms held. In rev-vdW-DF2's tests of this slab with Cl, CO and an adatom, a finer k-mesh than the energies' moved an energy of adsorption by up to 0.04 eV (2.1%), a wider cell (where the site was the same) by 0.010 eV (0.5%), and more held layers by 0.02 eV (0.8%), where the percentages are of those energies' mean size.", "method": "Plane-wave PAW DFT in our DFT code. rev-vdW-DF2 made the structures and vibrations, from starts that learned potentials proposed, and r²SCAN+rVV10, optB88-vdW and RPBE are single points on those structures. optB88-vdW is close kin to rev-vdW-DF2, so their agreement shows little, and RPBE has no dispersion, so it binds large fragments too weakly. A star marks what is adsorbed. Each fragment is alone in its cell on a clean face, where a film that grows is crowded and rough. Energies are electronic, with no zero-point energy unless they say so. The slab is W64, with its lowest 32 atoms held, in a cell of 1.14 nm² by 25 Å, with a dipole correction. Its k-mesh is 3×3 for structures and 3×3 for energies, which are extrapolated from a Gaussian smearing of 0.2 eV. Each energy had a search for lower electronic states. rev-vdW-DF2's also tested for a magnet, and the other methods have spin only where it found one. Wavenumbers are with the slab held still, so by the reduced mass the stretch of a bond to one of its atoms is too low, by up to about half where that atom is much the lighter. Reactants and products are each at their lowest found, and apart, from runs that aren't among those timed here. Atoms count as bonded within 1.22 times the sum of their covalent radii plus 0.1 Å, and hollows of different stacking aren't told apart.", "search": "The learned potential PET-MAD began 18 scans and 40 guesses with the bonds half made, and refined the lowest, which it also tried at 24 other places. Another learned potential climbed from 32 copies of the lowest tops. DFT tried 3 of the lowest paths, and a lower one may exist. Moves between sites and conformers are taken to be faster than the step. One calculator jumped between all these structures, which is the likely cause of any warning on its trajectory's energy.", "known_errors": ["Against 15 barriers of small molecules on Ru, Rh, Ir and NiAl, derived from measurements (three are those of functionals that match molecular beams, one of them RPBE), the mean absolute error was 0.41 eV (46% of the mean size) in rev-vdW-DF2, 0.50 (55%) in r²SCAN+rVV10, 0.35 (39%) in optB88-vdW and 0.16 (18%) in RPBE. On average rev-vdW-DF2 put the 7 from the gas 0.56 eV (77%) too low, the 5 splittings on the surface 0.29 eV (31%) too low and the 3 recombinations 0.28 eV (22%) too high. In rev-vdW-DF2, 29 differences between them of over 0.2 eV (0.87 on average) were 58% off, and 86% had the right sign. So rev-vdW-DF2 missed our pass mark (0.2 eV and 25%, with differences under 50% off and 85% right in sign). RPBE met it. Trends between faces are barely tested. No measured case had a halogen, a precursor or a large ligand, or was on Mo or a silicide.", "A random 162 steps were searched again on PET-MAD alone, about three times as hard and from another seed. In rev-vdW-DF2 its top was over 0.1 eV lower (about 14% of a typical barrier) in 24, and that much higher in 11. Only 10 of the lower ones were converged saddles that lead to the products, and those were at most 0.5 eV lower.", "As a test of the program alone, VASP made r²SCAN+rVV10 single points on the same structures for 1099 steps of smaller fragments without spin. Its barriers differed from our DFT code's by a mean 0.004 eV (0.6% of their mean size), and by at most 0.03."], "outcome": "The top is a saddle that was converged on DFT's forces, with a negative curvature along its mode. DFT relaxations from its two sides gave the structures before and after it. Those could stop at 0.05 eV/Å, so either may be a shelf and no true minimum.", "top_above_the_reactants_eV": {"rev-vdW-DF2": 0.68, "r²SCAN+rVV10": 0.73, "optB88-vdW": 0.7, "RPBE": 0.62, "range": "0.11 eV, 16% of their mean size (0.05 eV without RPBE)"}, "reaction_energy_eV": {"rev-vdW-DF2": -0.09, "r²SCAN+rVV10": -0.13, "optB88-vdW": -0.02, "RPBE": -0.17, "range": "0.15 eV, 146% of their mean size (0.11 eV without RPBE)", "signs": "too near zero to tell"}, "rates": {"about": "By transition-state theory, at kT/h over the highest in free energy of the top and the two sides, with no tunnelling, diffusion or count of equivalent paths. Where two fragments meet, a constant is per site, and is to be multiplied by both coverages. The adsorbate's atoms vibrate harmonically on a rigid slab, with imaginary modes and those under 50 cm⁻¹ raised to that, which understates the entropy of what is loosely bound.", "°C": [200, 300, 400], "forward": {"rev-vdW-DF2_zero_point_change_to_the_top_eV": -0.08, "rev-vdW-DF2_prefactor_over_the_top_at_300_°C_per_s": "2.8e+13", "log10_rate_constant_per_s": {"rev-vdW-DF2": [7.0, 8.2, 9.0], "r²SCAN+rVV10": [6.4, 7.7, 8.6], "optB88-vdW": [6.7, 7.9, 8.8], "RPBE": [7.6, 8.7, 9.4], "range": [1.2, 1.0, 0.8], "range_without_RPBE": [0.6, 0.5, 0.4]}}, "backward": {"rev-vdW-DF2_zero_point_change_to_the_top_eV": 0.02, "rev-vdW-DF2_prefactor_over_the_top_at_300_°C_per_s": "2.6e+12", "log10_rate_constant_per_s": {"rev-vdW-DF2": [4.0, 5.5, 6.5], "r²SCAN+rVV10": [3.0, 4.6, 5.8], "optB88-vdW": [4.5, 5.9, 6.9], "RPBE": [3.8, 5.3, 6.4], "range": [1.5, 1.3, 1.1], "range_without_RPBE": [1.5, 1.3, 1.1]}}}, "in_rev-vdW-DF2": {"apart": {"Si(CH3)2(N(CH3)2)*": "N to 1 W; Si to 3 W", "N(CH3)2*": "N to 2 W", "Si(CH3)2*": "Si to 4 W; C to 1 W"}, "along_the_path": {"before": {"eV_against_the_top_on_the_structures_mesh": -0.56, "parting_N5–Si10_Å": 1.88, "bonded": "N to 1 W; Si to 3 W"}, "top": {"eV_against_the_top_on_the_structures_mesh": 0.0, "parting_N5–Si10_Å": 2.84, "bonded": "N to 1 W; Si to 4 W; C to 1 W"}, "after": {"eV_against_the_top_on_the_structures_mesh": -0.68, "parting_N5–Si10_Å": 3.92, "bonded": "N to 2 W; Si to 3 W; C to 1 W"}}, "at_the_top": {"bonds_to_the_slab_Å": {"N5–W(s)": [2.05], "Si10–W(s)": [2.51, 2.64, 2.87, 2.95], "C11–W(s)": [2.66]}, "own_bonds_Å": {"C1–N5": 1.46, "N5–C6": 1.46, "Si10–C11": 1.93, "Si10–C15": 1.9}, "bader_charge_e": -0.57, "bader_charges_e": {"C1": 0.3, "N5": -1.07, "C6": 0.31, "Si10": 1.17, "C11": -0.73, "C15": -0.68}, "work_function_eV": {"clean": 5.02, "with_it": 4.07}, "d_band_centre_of_the_bonded_atoms_when_clean_eV": 0.0, "largest_move_of_a_slab_atom_Å": 0.29, "wavenumbers_cm-1": "83i 69 75 102 117 147 155 160 185 188 219 239 277 290 304 317 324 532 584 645 689 699 727 820 911 1004 1043 1087 1110 1183 1204 1251 1309 1364 1382 1385 1392 1399 1406 1413 1421 1433 2685 2802 2839 2897 2909 2928 2950 2967 2972 3003 3018 3040", "structure_Å": "C1 0.00 0.00 3.01; H2 0.29 0.98 2.60; H3 -0.22 0.10 4.09; H4 0.88 -0.68 2.92; N5 -1.15 -0.55 2.29; C6 -1.67 -1.69 3.05; H7 -1.79 -1.42 4.12; H8 -0.98 -2.55 3.00; H9 -2.65 -2.01 2.65; Si10 -3.48 1.03 1.99; C11 -2.43 2.49 2.70; H12 -1.70 2.04 3.39; H13 -3.14 3.12 3.25; H14 -1.84 3.21 2.07; C15 -4.22 0.37 3.61; H16 -4.72 -0.60 3.46; H17 -3.46 0.28 4.40; H18 -4.98 1.10 3.94; W(s) -1.46 -0.27 0.29; W(s) -2.32 2.39 0.05; W(s) -5.12 2.33 0.03; W(s) -4.21 -0.29 0.00"}}, "run_times": ["a search for a fragment's poses with the learned potential PET-MAD (82 atoms): 815 s on 16 vCPUs (Intel Xeon).", "a search for a step's saddles with the learned potential PET-MAD (82 atoms): 2,375 s on 16 vCPUs (AMD EPYC).", "rev-vdW-DF2 search for a saddle and its ends in our DFT code, with the learned potential PET-MAD choosing the steps (82 atoms): 2,479 s on 16 vCPUs (Intel Xeon).", "rev-vdW-DF2 relaxation of a slab in our DFT code (64 atoms): 78 s on 16 vCPUs (Intel Xeon).", "rev-vdW-DF2 single point on a slab in our DFT code, with a search for lower electronic states, 3 runs (64 to 82 atoms): 122 to 407 s each on 16 vCPUs (AMD EPYC, Intel Xeon).", "r²SCAN+rVV10 single point on a slab in our DFT code, with a search for lower electronic states, 2 runs (64 to 82 atoms): 151 to 323 s each on 16 vCPUs (AMD EPYC, Intel Xeon).", "optB88-vdW single point on a slab in our DFT code, with a search for lower electronic states, 2 runs (64 to 82 atoms): 45 to 59 s each on 16 vCPUs (AMD EPYC).", "RPBE single point on a slab in our DFT code, with a search for lower electronic states, 2 runs (64 to 82 atoms): 29 to 51 s each on 16 vCPUs (AMD EPYC, Intel Xeon).", "searches for saddles and their ends with a learned potential, and not DFT (82 atoms): 22 s on one shared H100.", "rev-vdW-DF2 force constants of an adsorbate by finite differences in our DFT code, 3 runs (82 atoms): 1,562 to 4,892 s each on 16 vCPUs (Intel Xeon)."]}